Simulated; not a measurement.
{"material": "amorphous Ge₅₀Se₃₀Te₂₀", "nominal_atomic_percent": {"Ge": 50.0, "Se": 30.0, "Te": 20.0}, "how_its_cells_were_made": "A learned potential (a NEP) cooled 6 melts of about 100 atoms (starting temperature 1200 K) at 0.7 K/ps, under 0.3 GPa, and another, PET-MAD, annealed them. VASP, in r²SCAN+rVV10 without spin, then relaxed each glass's atoms and volume at 0 K. The melts were cooled under a load, which was chosen to bring six trial glasses near their measured densities. So fast a quench leaves more disorder than a real glass has, and the composition may really crystallise or unmix.", "cell": "Number 6 of 6. One cell's values scatter about the glass's.", "atoms_in_the_cell": {"Ge": 50, "Se": 30, "Te": 20}, "structure": {"method": "A learned potential's quench, last relaxed in r²SCAN+rVV10 by our DFT code.", "cubic_cell_side_angstrom": 14.125, "positions_angstrom": {"Ge": [[5.45, 11.08, 9.65], [12.87, 11.66, 8.34], [13.74, 5.76, 10.67], [3.15, 4.41, 9.24], [10.11, 11.76, 6.33], [2.69, 8.85, 8.9], [0.08, 0.24, 6.16], [12.69, 11.49, 1.48], [0.71, 8.14, 7.57], [0.23, 4.09, 4.5], [3.88, 10.9, 11.6], [10.86, 6.38, 7.54], [8.62, 13.61, 10.48], [4.9, 11.94, 3.33], [6.82, 2.44, 12.31], [11.13, 4.98, 10.7], [10.62, 8.64, 0.47], [10.19, 2.77, 11.64], [1.84, 2.7, 3.34], [1.76, 9.78, 10.95], [7.44, 4.93, 9.23], [13.1, 5.02, 2.51], [0.38, 8.41, 0.09], [3.13, 5.22, 1.05], [7.72, 6.68, 12.63], [8.69, 6.01, 5.82], [4.32, 7.52, 10.21], [0.52, 5.93, 6.33], [5.04, 5.84, 8.6], [9.71, 11.85, 12.8], [3.71, 2.36, 10.5], [1.8, 13.46, 10.31], [5.65, 8.44, 5.98], [7.11, 13.31, 6.78], [5.48, 8.16, 3.33], [1.32, 12.94, 2.87], [6.23, 13.66, 4.5], [5.54, 1.05, 1.25], [13.56, 7.49, 2.24], [11.78, 0.83, 0.28], [9.41, 1.12, 4.1], [9.52, 4.75, 0.99], [11.87, 1.18, 3.22], [6.17, 8.44, 11.58], [1.65, 1.56, 7.79], [1.2, 2.34, 1.0], [1.07, 7.53, 11.98], [7.46, 5.14, 2.34], [7.59, 3.02, 3.93], [2.93, 9.11, 2.68]], "Se": [[13.83, 4.1, 0.34], [6.41, 10.3, 2.56], [12.36, 6.36, 5.61], [4.37, 10.13, 7.65], [5.44, 1.74, 3.83], [8.2, 13.38, 3.19], [1.71, 10.24, 0.84], [7.73, 13.31, 12.75], [3.58, 4.34, 3.29], [6.29, 4.76, 11.57], [8.07, 7.09, 3.58], [12.65, 14.0, 8.09], [7.56, 7.63, 7.25], [8.26, 2.08, 10.27], [1.12, 7.91, 3.88], [7.71, 11.06, 6.59], [2.98, 11.0, 4.36], [5.11, 9.79, 13.26], [2.42, 0.62, 4.3], [10.64, 10.96, 8.64], [7.44, 9.95, 10.17], [0.74, 4.65, 8.5], [4.14, 13.15, 1.38], [3.89, 2.54, 7.78], [10.85, 4.21, 2.93], [11.23, 4.1, 8.47], [3.17, 6.36, 12.0], [7.15, 4.06, 5.99], [9.05, 2.68, 13.87], [10.61, 12.78, 0.93]], "Te": [[3.53, 13.35, 12.24], [9.22, 6.86, 10.35], [12.58, 2.46, 5.57], [14.01, 11.69, 10.84], [9.4, 0.47, 6.77], [2.43, 13.07, 7.85], [8.42, 9.69, 14.01], [12.45, 9.69, 13.08], [0.3, 14.1, 0.32], [11.54, 9.16, 2.87], [11.6, 0.59, 11.63], [11.17, 6.25, 13.76], [3.52, 2.73, 13.92], [6.0, 13.65, 9.18], [14.03, 10.32, 6.35], [12.86, 7.88, 9.3], [1.01, 1.8, 10.51], [3.97, 6.42, 6.3], [12.8, 12.82, 4.05], [5.6, 6.34, 0.87]]}}, "density": {"method": "The volume that VASP's r²SCAN+rVV10 gave after the learned potential's quench.", "known_error": "It was about 4% under the measured density in 32 chalcogenide glasses and films.", "g_per_cm3": 5.04}, "thermal_conductivity": {"method": "Calculated by the harmonic theory of Allen and Feldman, in r²SCAN+rVV10 without spin, by our plane-wave PAW DFT code. That relaxed the cell's atoms again at its volume, to 0.003 eV/Å, and found its force constants by perturbation theory, at 300 eV and Γ. They were interpolated to 4×4×4 wavevectors. The long-ranged forces of the Born charges are left out in this cell, where the filled and empty levels at that k-point, which may be a defect's, lie within 0.5 eV, and the levels there are smeared by 0.05 eV. A mode's diffusivity sums its couplings to the others by the heat flux, and we gave that sum's delta function a Gaussian's standard deviation of 0.37 meV, which is four spacings of the lower half of the modes. The modes have Bose–Einstein statistics, and the structure is frozen at every temperature. Anharmonicity, the long free paths of sound waves, any electrons' heat and a film's interfaces are left out.", "known_error": "It usually reads low, and it failed its check on changes. For about 35 chalcogenide glasses and films at room temperature, it gave a median of about 0.75 of the measured value, and 0.6 to 1.15 for eight in ten. Most bulk selenides read about 0.7, as did Ge₂Sb₂Te₅, the best-measured film, while one laboratory's films and two Te-rich glasses mostly read high. It followed the changes among bulk Ge–Ga–Se glasses, but among like tellurides it did worse than assuming none. Other temperatures are unchecked, and many such glasses soften or crystallise below 600 K.", "at_300_k_w_per_m_k": 0.184, "along_x_y_and_z_at_300_k_w_per_m_k": [0.197, 0.189, 0.165], "by_temperature_w_per_m_k": {"100 K": 0.166, "150 K": 0.176, "200 K": 0.18, "250 K": 0.182, "300 K": 0.184, "400 K": 0.185, "500 K": 0.185, "600 K": 0.186}}, "run_times": ["r²SCAN+rVV10 relaxation, perturbation theory and Allen–Feldman sums in our DFT code (100 atoms): 877 s on 16 vCPUs (AMD EPYC)."]}